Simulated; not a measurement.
{"formula": "Sc8CN3S4", "space_group": "R-3m", "property": "electric field gradients and quadrupole couplings", "method": {"name": "r²SCAN", "program": "dft", "known_error": "In our tests on 74 crystals, 83 quadrupole couplings of various elements lay typically 10% from the measured ones, and within 25% four times in five, though small ones can be far off."}, "notes": ["The gradients are for atoms at rest. Vzz is the tensor's principal value of largest size. A coupling is the size of eQVzz/h, for the isotope's tabulated quadrupole moment Q (Stone, IAEA, INDC(NDS)-0833, 2021). A site's number counts its element's sites in the structure's order."], "caution": "Some of these results are doubtful; see the notes after them.", "values": {"sites": {"Sc1": {"Vzz_1e21_V_per_m2": 0.46, "asymmetry": 0.0, "Vzz_axis": "along c", "isotope": "45Sc", "quadrupole_coupling_size_MHz": 2.46, "highest_NQR_line_MHz": 0.528}, "Sc2": {"Vzz_1e21_V_per_m2": -1.63, "asymmetry": 0.22, "Vzz_axis": "towards a neighbouring C", "isotope": "45Sc", "quadrupole_coupling_size_MHz": 8.7, "highest_NQR_line_MHz": 1.85}, "C": {"Vzz_1e21_V_per_m2": 0.18, "asymmetry": 0.0}, "N": {"Vzz_1e21_V_per_m2": 0.23, "asymmetry": 0.71, "isotope": "14N", "quadrupole_coupling_size_MHz": 0.113, "highest_NQR_line_MHz": 0.105}, "S1": {"Vzz_1e21_V_per_m2": 2.49, "asymmetry": 0.0, "isotope": "33S", "quadrupole_coupling_size_MHz": 4.18, "highest_NQR_line_MHz": 2.09}, "S2": {"Vzz_1e21_V_per_m2": 2.32, "asymmetry": 0.0, "isotope": "33S", "quadrupole_coupling_size_MHz": 3.89, "highest_NQR_line_MHz": 1.94}}}, "structure": {"cell": {"a": 6.784, "c": 17.491}, "sites": [["Sc", "6c", 0, 0, 0.2653], ["Sc", "18h", 0.1663, 0.8337, 0.0687], ["C", "3a", 0, 0, 0], ["N", "9e", 0.5, 0, 0], ["S", "3b", 0, 0, 0.5], ["S", "9d", 0.5, 0, 0.5]], "relaxed_in": "r²SCAN", "starting_structure": "a calculated one from the Alexandria database"}, "ground_state": {"method": "r²SCAN", "program": "dft", "energy_above_hull_meV_per_atom": 36, "magnetic_order": "none"}, "notes_on_the_results": {"notes": ["At C, N, S1 and S2, a coarser mesh of k-points may change the gradient by up to a quarter, or by 0.04 × 10²¹ V/m² where it is small."]}, "run_times": {"this_property": ["r²SCAN single point with electric field gradients, 2 runs (16 atoms): 8 s (432 k-points) and 12 s (1,024 k-points) on 16 vCPUs (AMD EPYC)."]}}